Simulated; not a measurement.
{"step": "Al(iPr-amd)Cl* → Al(iPr-amd)* + Cl*", "abbreviations": {"iPr-amd": "N,N'-diisopropylacetamidinate, C8H17N2"}, "face": "NiAl(110)", "about": "Part of a network of reactions for the thermal atomic layer deposition of NiAl on itself. The slab was cut from the crystal at rev-vdW-DF2's lattice (a = 2.881 Å), and is 6.2 Å thick, with its lowest 50% of atoms held and Al and Ni outermost. In rev-vdW-DF2 it had the lowest surface energy of 8 endings of 5 low-index faces that aren't polar, each in its smallest cell, at chemical potentials midway between those of the film's equilibria with its two neighbouring solids. In rev-vdW-DF2's tests of this slab with Cl, CO and an adatom, a finer k-mesh than the energies' moved an energy of adsorption by up to 0.02 eV (1.2%), a wider cell (where the site was the same) by 0.01 eV (1.1%), and more held layers by 0.04 eV (2.9%), where the percentages are of those energies' mean size.", "method": "Plane-wave PAW DFT in our DFT code. rev-vdW-DF2 made the structures and vibrations, from starts that learned potentials proposed, and r²SCAN+rVV10, optB88-vdW and RPBE are single points on those structures. optB88-vdW is close kin to rev-vdW-DF2, so their agreement shows little, and RPBE has no dispersion, so it binds large fragments too weakly. A star marks what is adsorbed. Each fragment is alone in its cell on a clean face, where a film that grows is crowded and rough. Energies are electronic, with no zero-point energy unless they say so. The slab is Al56Ni56, with its lowest 56 atoms held, in a cell of 1.64 nm² by 25 Å, with a dipole correction. Its k-mesh is 2×2 shifted for structures and 3×3 for energies, which are extrapolated from a Gaussian smearing of 0.2 eV. Each energy had a search for lower electronic states. rev-vdW-DF2's also tested for a magnet, and the other methods have spin only where it found one. Wavenumbers are with the slab held still, so by the reduced mass the stretch of a bond to one of its atoms is too low, by up to about half where that atom is much the lighter. Reactants and products are each at their lowest found, and apart, from runs that aren't among those timed here. Atoms count as bonded within 1.22 times the sum of their covalent radii plus 0.1 Å, and hollows of different stacking aren't told apart.", "search": "The learned potential PET-MAD began 18 scans and 40 guesses with the bonds half made, and refined the lowest, which it also tried at 24 other places. Another learned potential climbed from 32 copies of the lowest tops. DFT tried 5 of the lowest paths, and a lower one may exist. Moves between sites and conformers are taken to be faster than the step. One calculator jumped between all these structures, which is the likely cause of any warning on its trajectory's energy.", "known_errors": ["Against 15 barriers of small molecules on Ru, Rh, Ir and NiAl, derived from measurements (three are those of functionals that match molecular beams, one of them RPBE), the mean absolute error was 0.41 eV (46% of the mean size) in rev-vdW-DF2, 0.50 (55%) in r²SCAN+rVV10, 0.35 (39%) in optB88-vdW and 0.16 (18%) in RPBE. On average rev-vdW-DF2 put the 7 from the gas 0.56 eV (77%) too low, the 5 splittings on the surface 0.29 eV (31%) too low and the 3 recombinations 0.28 eV (22%) too high. In rev-vdW-DF2, 29 differences between them of over 0.2 eV (0.87 on average) were 58% off, and 86% had the right sign. So rev-vdW-DF2 missed our pass mark (0.2 eV and 25%, with differences under 50% off and 85% right in sign). RPBE met it. Trends between faces are barely tested. No measured case had a halogen, a precursor or a large ligand, or was on Mo or a silicide.", "In all 26 whole reactions that were checked against tabulated enthalpies (of metal halides, carbonyls and RuO₄), all four methods put the way from the gaseous precursor to the film too far uphill, by a mean 1.6 to 1.9 eV a molecule (47% to 57% of the mean size). Their spread doesn't show this error, and how it's shared among the steps is unknown.", "A random 162 steps were searched again on PET-MAD alone, about three times as hard and from another seed. In rev-vdW-DF2 its top was over 0.1 eV lower (about 14% of a typical barrier) in 24, and that much higher in 11. Only 10 of the lower ones were converged saddles that lead to the products, and those were at most 0.5 eV lower.", "As a test of the program alone, VASP made r²SCAN+rVV10 single points on the same structures for 1099 steps of smaller fragments without spin. Its barriers differed from our DFT code's by a mean 0.004 eV (0.6% of their mean size), and by at most 0.03."], "outcome": "The top is a saddle that was converged on DFT's forces, with a negative curvature along its mode. DFT relaxations from its two sides gave the structures before and after it. Those could stop at 0.05 eV/Å, so either may be a shelf and no true minimum.", "top_above_the_reactants_eV": {"rev-vdW-DF2": 0.4, "r²SCAN+rVV10": 0.4, "optB88-vdW": 0.41, "RPBE": 0.33, "range": "0.08 eV, 21% of their mean size (0.01 eV without RPBE)"}, "reaction_energy_eV": {"rev-vdW-DF2": 0.39, "r²SCAN+rVV10": 0.28, "optB88-vdW": 0.47, "RPBE": 0.37, "range": "0.19 eV, 50% of their mean size (0.19 eV without RPBE)", "signs": "agree"}, "rates": {"about": "By transition-state theory, at kT/h over the highest in free energy of the top and the two sides, with no tunnelling, diffusion or count of equivalent paths. Where two fragments meet, a constant is per site, and is to be multiplied by both coverages. The adsorbate's atoms vibrate harmonically on a rigid slab, with imaginary modes and those under 50 cm⁻¹ raised to that, which understates the entropy of what is loosely bound.", "°C": [200, 300, 400], "forward": {"rev-vdW-DF2_zero_point_change_to_the_top_eV": -0.01, "rev-vdW-DF2_prefactor_over_the_top_at_300_°C_per_s": "6.1e+12", "log10_rate_constant_per_s": {"rev-vdW-DF2": [8.7, 9.4, 9.9], "r²SCAN+rVV10": [8.7, 9.4, 9.9], "optB88-vdW": [8.5, 9.3, 9.8], "RPBE": [9.4, 10.0, 10.5], "range": [0.9, 0.7, 0.7], "range_without_RPBE": [0.2, 0.1, 0.1]}}, "backward": {"rev-vdW-DF2_zero_point_change_to_the_top_eV": 0.0, "rev-vdW-DF2_prefactor_over_the_top_at_300_°C_per_s": "2.1e+12", "log10_rate_constant_per_s": {"rev-vdW-DF2": [12.3, 12.3, 12.3], "r²SCAN+rVV10": [11.2, 11.4, 11.5], "optB88-vdW": [13.0, 12.9, 12.8], "RPBE": [12.8, 12.7, 12.7], "range": [1.8, 1.5, 1.3], "range_without_RPBE": [1.8, 1.5, 1.3]}}}, "in_rev-vdW-DF2": {"apart": {"Al(iPr-amd)Cl*": "Al to 2 Al and 1 Ni; Cl to 1 Al", "Al(iPr-amd)*": "Al to 2 Al and 2 Ni", "Cl*": "Cl to 1 Al and 2 Ni"}, "along_the_path": {"before": {"eV_against_the_top_on_the_structures_mesh": -0.38, "parting_Al1–Cl29_Å": 2.25, "bonded": "Al to 2 Al and 1 Ni; Cl to 1 Al"}, "top": {"eV_against_the_top_on_the_structures_mesh": 0.0, "parting_Al1–Cl29_Å": 4.23, "bonded": "Al to 2 Al and 2 Ni; Cl to 1 Al"}, "after": {"eV_against_the_top_on_the_structures_mesh": -0.05, "parting_Al1–Cl29_Å": 4.69, "bonded": "Al to 2 Al and 2 Ni; Cl to 1 Al and 1 Ni"}}, "at_the_top": {"bonds_to_the_slab_Å": {"Al1–Ni(s)": [2.4, 2.43], "Al1–Al(s)": [2.85, 2.88], "Cl29–Al(s)": [2.24]}, "own_bonds_Å": {"Al1–C6": 2.35, "C2–C6": 1.5, "Al1–N7": 1.93, "C6–N7": 1.34, "N7–C8": 1.46, "C8–C10": 1.53, "C8–C14": 1.53, "Al1–N18": 1.93, "C6–N18": 1.34, "N18–C19": 1.46, "C19–C21": 1.53, "C19–C25": 1.53}, "bader_charge_e": 0.19, "bader_charges_e": {"Al1": 1.85, "C2": 0.02, "C6": 0.97, "N7": -1.36, "C8": 0.39, "C10": 0.02, "C14": 0.01, "N18": -1.38, "C19": 0.37, "C21": 0.02, "C25": 0.02, "Cl29": -0.79}, "work_function_eV": {"clean": 4.87, "with_it": 3.96}, "d_band_centre_of_the_bonded_atoms_when_clean_eV": -1.54, "largest_move_of_a_slab_atom_Å": 0.17, "wavenumbers_cm-1": "10i 32 38 41 51 59 69 74 85 95 101 118 155 178 189 213 226 232 239 253 263 273 292 376 402 412 438 465 499 536 567 668 787 824 864 897 902 912 924 925 1001 1011 1073 1110 1119 1121 1149 1159 1237 1297 1310 1333 1342 1348 1349 1351 1369 1370 1408 1423 1427 1429 1431 1441 1442 1443 1449 1450 1455 1494 2836 2914 2927 2932 2936 2940 2962 2992 2999 3005 3006 3008 3009 3011 3012 3022 3094", "structure_Å": "Al1 0.00 0.00 1.84; C2 0.34 -0.44 5.65; H3 -0.58 -0.90 6.04; H4 0.44 0.55 6.13; H5 1.19 -1.06 5.93; C6 0.23 -0.28 4.16; N7 -0.71 0.48 3.57; C8 -1.84 1.08 4.26; H9 -1.57 1.19 5.33; C10 -3.07 0.16 4.17; H11 -2.85 -0.84 4.58; H12 -3.37 0.03 3.12; H13 -3.92 0.58 4.72; C14 -2.14 2.46 3.70; H15 -2.96 2.94 4.26; H16 -2.46 2.40 2.64; H17 -1.26 3.11 3.74; N18 1.03 -0.84 3.24; C19 2.26 -1.61 3.42; H20 2.60 -1.81 2.39; C21 2.02 -2.98 4.06; H22 1.24 -3.53 3.51; H23 2.95 -3.57 4.01; H24 1.73 -2.91 5.11; C25 3.38 -0.80 4.08; H26 4.32 -1.36 4.03; H27 3.52 0.16 3.56; H28 3.17 -0.58 5.14; Cl29 1.19 4.03 2.26; Al(s) -1.28 1.72 -0.08; Al(s) 1.15 -1.72 -0.11; Ni(s) 1.08 0.80 -0.15; Ni(s) -1.19 -0.80 -0.12; Al(s) 1.13 3.28 0.16"}}, "notes": ["Whatever has over nine atoms other than H is in a wider cell than the rest. Each energy is taken against its own cell's clean slab.", "In optB88-vdW, RPBE the top lies below the reactants or the products, so the barrier is only the rise to the higher of those."], "run_times": ["a search for a fragment's poses with the learned potential PET-MAD (141 atoms): 1,215 s on 16 vCPUs (AMD EPYC).", "a search for a step's saddles with the learned potential PET-MAD (141 atoms): 3,352 s on 16 vCPUs (Intel Xeon).", "rev-vdW-DF2 search for a saddle and its ends in our DFT code, with the learned potential PET-MAD choosing the steps, 2 runs (141 atoms): 945 to 6,548 s each on 16 vCPUs (AMD EPYC).", "rev-vdW-DF2 relaxation of a slab in our DFT code (112 atoms): 39 s on 16 vCPUs (AMD EPYC).", "rev-vdW-DF2 single point on a slab in our DFT code, with a search for lower electronic states, 3 runs (112 to 141 atoms): 30 to 451 s each on 16 vCPUs (AMD EPYC).", "r²SCAN+rVV10 single point on a slab in our DFT code, with a search for lower electronic states, 2 runs (112 to 141 atoms): 181 to 235 s each on 16 vCPUs (AMD EPYC).", "optB88-vdW single point on a slab in our DFT code, with a search for lower electronic states, 2 runs (112 to 141 atoms): 49 to 149 s each on 16 vCPUs (AMD EPYC).", "RPBE single point on a slab in our DFT code, with a search for lower electronic states, 2 runs (112 to 141 atoms): 39 to 67 s each on 16 vCPUs (AMD EPYC).", "searches for saddles and their ends with a learned potential, and not DFT (141 atoms): 31 s on one shared H100.", "rev-vdW-DF2 force constants of an adsorbate by finite differences in our DFT code, 5 runs (141 atoms): 919 to 2,954 s each on 16 vCPUs (AMD EPYC)."]}